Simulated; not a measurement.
{"material": "amorphous Hf₀.₉Ca₀.₁O₁.₉ on Si", "family": "amorphous insulators on silicon, germanium and other cubic channels", "design": {"channel": "Si", "host": "Hf", "guest": "Ca", "share": 0.1, "nitrogen": 0}, "what": "one periodic stack of amorphous Hf₀.₉Ca₀.₁O₁.₉ and Si(001), with two interfaces", "formula": "Ca4Hf35O90Si88", "method": "A stack is periodic, with two abrupt interfaces on Si(001), and has no native oxide, interlayer, hydrogen or fixed charge. The insulator has just enough extra anions to take the electrons of the faces' cut bonds. The insulator was melted and quenched between the faces by the learned potential PET-MAD, with every mass set to 25 u, under restraints that keep the channel whole, its back bonds free of anions, the anions apart and the film unpolarised. Then r²SCAN relaxed it for up to about eight steps at one k-point, with the channel's inner planes held, and lined up the two sides by the potentials at their atoms. The insulator's edges are medians over 6 cells of the glass alone, which PET-MAD quenched and r²SCAN relaxed. They are from PBE0 with 1/ε∞ of exact exchange, in one snapshot of PET-MAD's zero-point and 300 K vibrations. The channel's edges are HSE06's at r²SCAN's lattice, with the valence edge raised as spin–orbit coupling raises r²SCAN's. The code is our DFT code, but for the channel's lattice and spin–orbit shift and the glass's ε∞, which are VASP's.", "check_against_measurements": {"summary": "This method failed its check, against internal photoemission from one group on 12 channels and photoemission from seven groups on silicon. Between channels, a change in the insulator's conduction edge over the channel's valence edge was 0.68 eV off (root mean square), where 0.5 was allowed and predicting no change gives 0.70. A change of insulator was 0.69 eV off for electrons, against 0.64, and 0.87 for holes, against 0.92. Without silica, both were about twice as far off as predicting no change. Against internal photoemission, the conduction edges of insulators other than silica lay 0.5 eV too low on silicon, on average, and 0.5 eV too high on germanium. Barriers for holes were 0.7 eV too high on average, and Al₂O₃'s and HfO₂'s on silicon 0.9 to 2.3 eV too high. Nine of the alloy channels weren't compared, SiGe among them. The channel's gap, which the barrier for electrons subtracts, is unchecked, as are the density, the permittivity and the bonds.", "properties": {}}, "caveats": ["The potential feels no long-range field, and it sets where the ions near the interface end up, and so the interface's dipole. Melting eight pairs again in r²SCAN moved their mean barriers by up to 0.7 eV, and the standard errors leave that out.", "A stack has a gap if r²SCAN gives it over 0.3 eV at its one k-point. The others are averaged in, and the mean is unsound if they are the majority.", "By our own rule, a cell is partly crystallised if its cations' strongest Bragg peak is over half a perfect crystal's. Glassy ones have 0.15 to 0.4 of it, and some lie between.", "The hybrid's gaps of these glasses can miss those of real films by about 2 eV either way. Silica's is 9.9 eV against a measured 8.9 (Afanas'ev and Stesmans, 2000)."], "against_photoemission": "This very pair wasn't compared. In the check's HfO₂ on Si, the insulator's conduction edge over the channel's valence edge is 0.65 eV below the median of 3 series of measurements (whose values span 0.1 eV), and the barrier for holes is 1.12 eV above the median of 6 series of measurements (whose values span 0.6 eV). In the check's Hf₀.₉Si₀.₁O₂ on Si, the insulator's conduction edge over the channel's valence edge is 0.25 eV below one group's measured value, and the barrier for holes is 0.63 eV above one group's measured value. This design may miss by another amount.", "this_stack": {"electron_barrier_ev": 1.48, "hole_barrier_ev": 3.639, "r2scan_gap_at_one_k_point_ev": 1.157}, "mean_of_all_stacks": {"electron_barrier_ev": 1.616, "hole_barrier_ev": 3.502, "percent_with_a_gap": 100.0}, "partly_crystallised": false, "strongest_bragg_peak_of_the_cations": 0.272, "mean_atom_of_the_channel_faces": {"bonds_to_insulator_anions": 2.0, "bonds_to_insulator_cations": 0.0, "bonds_along_the_face": 0.0, "share_with_under_four_bonds": 0.0}, "largest_force_left_ev_angstrom": 0.07, "quench_ps": 13.8, "structure_from_learned_potential": {"lattice_angstrom": [[10.88, 0.0, 0.0], [0.0, 10.88, 0.0], [0.0, 0.0, 30.706]], "sites_fractional": [["Si", 0.0134, 0.0129, 0.4461], ["Si", 0.2265, 0.2184, 0.4534], ["Si", 0.9856, 0.4669, 0.446], ["Si", 0.2886, 0.7931, 0.4479], ["Si", 0.5225, 0.9719, 0.4477], ["Si", 0.7659, 0.271, 0.4453], ["Si", 0.5081, 0.5045, 0.4309], ["Si", 0.7188, 0.6978, 0.4386], ["Si", 0.1296, 0.3621, 0.4022], ["Si", 0.3873, 0.1209, 0.4082], ["Si", 0.134, 0.8813, 0.4017], ["Si", 0.3679, 0.6352, 0.3983], ["Si", 0.6328, 0.3688, 0.394], ["Si", 0.8735, 0.1231, 0.4015], ["Si", 0.6298, 0.858, 0.396], ["Si", 0.8819, 0.6111, 0.4001], ["Si", 0.9988, 0.2476, 0.3556], ["Si", 0.2573, 0.0058, 0.3569], ["Si", 0.004, 0.751, 0.3575], ["Si", 0.2464, 0.4978, 0.3564], ["Si", 0.4966, 0.2439, 0.3559], ["Si", 0.7512, 0.9978, 0.3555], ["Si", 0.4962, 0.7476, 0.3522], ["Si", 0.7542, 0.5001, 0.3525], ["Si", 0.125, 0.125, 0.31], ["Si", 0.375, 0.375, 0.31], ["Si", 0.125, 0.625, 0.31], ["Si", 0.375, 0.875, 0.31], ["Si", 0.625, 0.125, 0.31], ["Si", 0.875, 0.375, 0.31], ["Si", 0.625, 0.625, 0.31], ["Si", 0.875, 0.875, 0.31], ["Si", 0.0, 0.0, 0.2657], ["Si", 0.25, 0.25, 0.2657], ["Si", 0.0, 0.5, 0.2657], ["Si", 0.25, 0.75, 0.2657], ["Si", 0.5, 0.0, 0.2657], ["Si", 0.75, 0.25, 0.2657], ["Si", 0.5, 0.5, 0.2657], ["Si", 0.75, 0.75, 0.2657], ["Si", 0.125, 0.375, 0.2214], ["Si", 0.375, 0.125, 0.2214], ["Si", 0.125, 0.875, 0.2214], ["Si", 0.375, 0.625, 0.2214], ["Si", 0.625, 0.375, 0.2214], ["Si", 0.875, 0.125, 0.2214], ["Si", 0.625, 0.875, 0.2214], ["Si", 0.875, 0.625, 0.2214], ["Si", 0.0, 0.25, 0.1772], ["Si", 0.25, 0.0, 0.1772], ["Si", 0.0, 0.75, 0.1772], ["Si", 0.25, 0.5, 0.1772], ["Si", 0.5, 0.25, 0.1772], ["Si", 0.75, 0.0, 0.1772], ["Si", 0.5, 0.75, 0.1772], ["Si", 0.75, 0.5, 0.1772], ["Si", 0.125, 0.125, 0.1329], ["Si", 0.375, 0.375, 0.1329], ["Si", 0.125, 0.625, 0.1329], ["Si", 0.375, 0.875, 0.1329], ["Si", 0.625, 0.125, 0.1329], ["Si", 0.875, 0.375, 0.1329], ["Si", 0.625, 0.625, 0.1329], ["Si", 0.875, 0.875, 0.1329], ["Si", 0.998, 0.0013, 0.087], ["Si", 0.2491, 0.2524, 0.0857], ["Si", 0.0009, 0.5002, 0.0887], ["Si", 0.251, 0.7489, 0.0883], ["Si", 0.4931, 0.0091, 0.0878], ["Si", 0.7518, 0.2452, 0.0881], ["Si", 0.4994, 0.5006, 0.0872], ["Si", 0.7486, 0.7514, 0.0879], ["Si", 0.1234, 0.3792, 0.0414], ["Si", 0.3744, 0.1355, 0.038], ["Si", 0.1221, 0.8722, 0.0447], ["Si", 0.3767, 0.6271, 0.0417], ["Si", 0.6222, 0.3678, 0.0453], ["Si", 0.8779, 0.126, 0.0399], ["Si", 0.6202, 0.8812, 0.0463], ["Si", 0.8762, 0.6252, 0.0447], ["Si", 0.9753, 0.2815, 0.9958], ["Si", 0.2587, 0.9832, 0.0009], ["Si", 0.0204, 0.7262, 0.9993], ["Si", 0.232, 0.5235, 0.9976], ["Si", 0.5288, 0.2396, 0.9908], ["Si", 0.7247, 0.0174, 0.0001], ["Si", 0.4744, 0.7854, 0.0008], ["Si", 0.7641, 0.4783, 0.0055], ["Hf", 0.1625, 0.1358, 0.8026], ["Hf", 0.8444, 0.8344, 0.6958], ["O", 0.0549, 0.1709, 0.7431], ["O", 0.8052, 0.0578, 0.5528], ["O", 0.4839, 0.0315, 0.9117], ["O", 0.6942, 0.185, 0.6033], ["O", 0.4324, 0.6273, 0.8859], ["O", 0.243, 0.8368, 0.692], ["O", 0.535, 0.766, 0.9514], ["O", 0.8341, 0.1751, 0.6708], ["Hf", 0.5413, 0.1826, 0.7712], ["Hf", 0.5758, 0.2894, 0.8781], ["O", 0.0523, 0.5343, 0.7694], ["Hf", 0.2923, 0.4974, 0.8873], ["O", 0.7368, 0.5121, 0.5465], ["O", 0.7976, 0.7891, 0.5722], ["Hf", 0.8869, 0.819, 0.8984], ["O", 0.292, 0.4775, 0.952], ["O", 0.4305, 0.5669, 0.5543], ["O", 0.5252, 0.0103, 0.7456], ["O", 0.4385, 0.1243, 0.5403], ["Ca", 0.1763, 0.6559, 0.7257], ["O", 0.6798, 0.5381, 0.9674], ["O", 0.8498, 0.4805, 0.8275], ["O", 0.7182, 0.5425, 0.7414], ["O", 0.512, 0.7817, 0.6763], ["O", 0.267, 0.4679, 0.7312], ["Hf", 0.6127, 0.8512, 0.6216], ["O", 0.1856, 0.3222, 0.7907], ["O", 0.4905, 0.544, 0.7759], ["O", 0.2266, 0.7491, 0.4913], ["Hf", 0.0955, 0.3708, 0.7332], ["O", 0.0206, 0.008, 0.6533], ["O", 0.0392, 0.5061, 0.684], ["O", 0.4889, 0.5325, 0.6816], ["O", 0.742, 0.9476, 0.9527], ["O", 0.3832, 0.3632, 0.8572], ["Hf", 0.0091, 0.5575, 0.8312], ["O", 0.6315, 0.4675, 0.8756], ["O", 0.251, 0.0613, 0.6916], ["O", 0.7072, 0.7867, 0.7337], ["O", 0.4277, 0.3032, 0.7431], ["Hf", 0.857, 0.1671, 0.737], ["O", 0.7425, 0.2227, 0.8878], ["O", 0.8797, 0.3629, 0.4614], ["O", 0.5945, 0.3379, 0.8086], ["O", 0.0101, 0.1957, 0.5992], ["Hf", 0.668, 0.2701, 0.6607], ["O", 0.627, 0.9988, 0.4874], ["O", 0.2903, 0.5782, 0.8204], ["Hf", 0.3447, 0.3036, 0.5594], ["O", 0.3783, 0.791, 0.6012], ["O", 0.5753, 0.9484, 0.569], ["O", 0.4917, 0.2553, 0.6624], ["Hf", 0.4334, 0.6062, 0.6209], ["O", 0.6274, 0.6798, 0.8193], ["O", 0.9525, 0.9948, 0.8987], ["O", 0.3517, 0.1276, 0.7972], ["O", 0.2631, 0.2765, 0.5005], ["Hf", 0.8507, 0.5054, 0.6964], ["Hf", 0.4422, 0.6923, 0.8191], ["Ca", 0.2117, 0.5798, 0.523], ["O", 0.7638, 0.931, 0.6462], ["O", 0.5145, 0.2925, 0.9413], ["Ca", 0.6602, 0.8973, 0.7939], ["O", 0.7757, 0.1084, 0.7937], ["O", 0.126, 0.6698, 0.5892], ["O", 0.1525, 0.965, 0.7786], ["Hf", 0.0966, 0.9629, 0.7178], ["O", 0.4544, 0.4373, 0.4743], ["O", 0.5334, 0.3294, 0.5524], ["Hf", 0.0917, 0.1048, 0.9107], ["O", 0.041, 0.5049, 0.4924], ["O", 0.4359, 0.7724, 0.7572], ["O", 0.2275, 0.0801, 0.8669], ["O", 0.9618, 0.7736, 0.9539], ["O", 0.6124, 0.6646, 0.6098], ["O", 0.9048, 0.353, 0.7318], ["O", 0.8673, 0.3831, 0.9853], ["Hf", 0.4084, 0.9304, 0.7035], ["Hf", 0.5631, 0.6579, 0.7253], ["O", 0.7573, 0.7515, 0.4848], ["O", 0.6288, 0.1278, 0.9884], ["Hf", 0.5672, 0.4893, 0.5239], ["Hf", 0.8362, 0.1064, 0.8547], ["Hf", 0.371, 0.3761, 0.6817], ["O", 0.0194, 0.7899, 0.708], ["O", 0.9334, 0.9473, 0.4846], ["Hf", 0.1562, 0.1386, 0.6385], ["O", 0.6752, 0.2279, 0.7267], ["O", 0.3074, 0.1754, 0.6033], ["Hf", 0.7838, 0.9008, 0.5185], ["O", 0.721, 0.7336, 0.9012], ["O", 0.7432, 0.4351, 0.6519], ["O", 0.2119, 0.9673, 0.6011], ["O", 0.1831, 0.311, 0.6711], ["O", 0.0295, 0.2355, 0.9492], ["O", 0.1902, 0.0252, 0.9564], ["O", 0.4781, 0.8669, 0.8457], ["Hf", 0.6812, 0.502, 0.8073], ["O", 0.1158, 0.4863, 0.8761], ["O", 0.1268, 0.6266, 0.9855], ["O", 0.4069, 0.8817, 0.4624], ["Hf", 0.2094, 0.7943, 0.6258], ["Hf", 0.1231, 0.5054, 0.622], ["Hf", 0.8701, 0.0859, 0.6155], ["Hf", 0.6253, 0.1472, 0.5412], ["Hf", 0.7965, 0.6145, 0.595], ["O", 0.8275, 0.6688, 0.6621], ["Hf", 0.6028, 0.6067, 0.9162], ["O", 0.3638, 0.4292, 0.6172], ["O", 0.745, 0.9391, 0.8635], ["O", 0.3633, 0.8802, 0.9889], ["Hf", 0.6089, 0.9043, 0.9104], ["O", 0.4765, 0.9892, 0.6447], ["O", 0.9686, 0.7262, 0.8528], ["Ca", 0.9726, 0.3627, 0.5435], ["O", 0.1152, 0.1165, 0.4639], ["O", 0.6988, 0.2432, 0.4917], ["O", 0.5536, 0.1299, 0.8378], ["O", 0.8995, 0.9847, 0.7304], ["Hf", 0.3532, 0.4124, 0.7897], ["O", 0.6158, 0.5921, 0.4572], ["O", 0.2597, 0.6202, 0.6531], ["O", 0.1742, 0.4035, 0.5697], ["Hf", 0.403, 0.0335, 0.853], ["O", 0.9486, 0.5038, 0.5991], ["O", 0.0136, 0.1652, 0.8458], ["Hf", 0.3911, 0.0031, 0.5869]]}, "structure_after_r2scan": {"lattice_angstrom": [[10.88, 0.0, 0.0], [0.0, 10.88, 0.0], [0.0, 0.0, 30.706]], "sites_fractional": [["Si", 0.0322, 0.0174, 0.4439], ["Si", 0.2343, 0.2285, 0.4501], ["Si", 0.9863, 0.4723, 0.4457], ["Si", 0.2805, 0.787, 0.4447], ["Si", 0.499, 0.9794, 0.4438], ["Si", 0.7699, 0.27, 0.4479], ["Si", 0.5126, 0.5188, 0.4342], ["Si", 0.719, 0.7171, 0.4412], ["Si", 0.1298, 0.3694, 0.4016], ["Si", 0.3818, 0.1266, 0.404], ["Si", 0.1358, 0.8813, 0.3982], ["Si", 0.3717, 0.6367, 0.3971], ["Si", 0.6315, 0.3724, 0.3985], ["Si", 0.8753, 0.1221, 0.4038], ["Si", 0.6247, 0.8668, 0.397], ["Si", 0.8795, 0.6206, 0.4024], ["Si", 0.9994, 0.2479, 0.3561], ["Si", 0.2572, 0.0072, 0.3546], ["Si", 0.0025, 0.7516, 0.3566], ["Si", 0.2491, 0.4996, 0.3556], ["Si", 0.5004, 0.2492, 0.3557], ["Si", 0.7525, 0.9993, 0.356], ["Si", 0.4994, 0.7504, 0.3518], ["Si", 0.7543, 0.5014, 0.3545], ["Si", 0.125, 0.125, 0.31], ["Si", 0.375, 0.375, 0.31], ["Si", 0.125, 0.625, 0.31], ["Si", 0.375, 0.875, 0.31], ["Si", 0.625, 0.125, 0.31], ["Si", 0.875, 0.375, 0.31], ["Si", 0.625, 0.625, 0.31], ["Si", 0.875, 0.875, 0.31], ["Si", 0.0, 0.0, 0.2657], ["Si", 0.25, 0.25, 0.2657], ["Si", 0.0, 0.5, 0.2657], ["Si", 0.25, 0.75, 0.2657], ["Si", 0.5, 0.0, 0.2657], ["Si", 0.75, 0.25, 0.2657], ["Si", 0.5, 0.5, 0.2657], ["Si", 0.75, 0.75, 0.2657], ["Si", 0.125, 0.375, 0.2214], ["Si", 0.375, 0.125, 0.2214], ["Si", 0.125, 0.875, 0.2214], ["Si", 0.375, 0.625, 0.2214], ["Si", 0.625, 0.375, 0.2214], ["Si", 0.875, 0.125, 0.2214], ["Si", 0.625, 0.875, 0.2214], ["Si", 0.875, 0.625, 0.2214], ["Si", 0.0, 0.25, 0.1772], ["Si", 0.25, 0.0, 0.1772], ["Si", 0.0, 0.75, 0.1772], ["Si", 0.25, 0.5, 0.1772], ["Si", 0.5, 0.25, 0.1772], ["Si", 0.75, 0.0, 0.1772], ["Si", 0.5, 0.75, 0.1772], ["Si", 0.75, 0.5, 0.1772], ["Si", 0.125, 0.125, 0.1329], ["Si", 0.375, 0.375, 0.1329], ["Si", 0.125, 0.625, 0.1329], ["Si", 0.375, 0.875, 0.1329], ["Si", 0.625, 0.125, 0.1329], ["Si", 0.875, 0.375, 0.1329], ["Si", 0.625, 0.625, 0.1329], ["Si", 0.875, 0.875, 0.1329], ["Si", 0.9965, 0.0017, 0.0872], ["Si", 0.2481, 0.2532, 0.0858], ["Si", 0.0004, 0.5001, 0.0888], ["Si", 0.2491, 0.7498, 0.0885], ["Si", 0.4924, 0.0091, 0.0878], ["Si", 0.751, 0.2445, 0.0879], ["Si", 0.4988, 0.5004, 0.0874], ["Si", 0.7479, 0.7514, 0.0883], ["Si", 0.1213, 0.3783, 0.041], ["Si", 0.3704, 0.1341, 0.0378], ["Si", 0.1173, 0.8708, 0.0447], ["Si", 0.3731, 0.6252, 0.042], ["Si", 0.6205, 0.367, 0.0453], ["Si", 0.8749, 0.1231, 0.0389], ["Si", 0.6179, 0.8789, 0.0463], ["Si", 0.8734, 0.6241, 0.0451], ["Si", 0.9725, 0.2798, 0.9961], ["Si", 0.2529, 0.9816, 0.0014], ["Si", 0.0146, 0.7251, 0.9998], ["Si", 0.2265, 0.5254, 0.9977], ["Si", 0.5256, 0.2368, 0.9927], ["Si", 0.7189, 0.0145, 0.9995], ["Si", 0.4675, 0.7859, 0.0025], ["Si", 0.764, 0.4761, 0.0062], ["Hf", 0.1547, 0.1427, 0.805], ["Hf", 0.845, 0.8327, 0.699], ["O", 0.0513, 0.1649, 0.7447], ["O", 0.7997, 0.0156, 0.5535], ["O", 0.4672, 0.0272, 0.9108], ["O", 0.7104, 0.1832, 0.601], ["O", 0.4234, 0.6269, 0.8854], ["O", 0.2256, 0.8344, 0.6925], ["O", 0.5264, 0.7639, 0.9525], ["O", 0.8353, 0.166, 0.6717], ["Hf", 0.5498, 0.1811, 0.7723], ["Hf", 0.5667, 0.291, 0.8802], ["O", 0.0327, 0.5339, 0.7668], ["Hf", 0.2796, 0.4985, 0.8868], ["O", 0.7413, 0.5111, 0.5518], ["O", 0.8813, 0.7535, 0.5744], ["Hf", 0.8724, 0.817, 0.8998], ["O", 0.2861, 0.4813, 0.9515], ["O", 0.4495, 0.5754, 0.5609], ["O", 0.504, 0.0068, 0.7534], ["O", 0.431, 0.1228, 0.5453], ["Ca", 0.1778, 0.6503, 0.7282], ["O", 0.6823, 0.5387, 0.9676], ["O", 0.8404, 0.4834, 0.8278], ["O", 0.7126, 0.5411, 0.7439], ["O", 0.4925, 0.7737, 0.6808], ["O", 0.2675, 0.4566, 0.7327], ["Hf", 0.5967, 0.8575, 0.6302], ["O", 0.1702, 0.3277, 0.7927], ["O", 0.4773, 0.535, 0.7795], ["O", 0.2187, 0.7357, 0.4873], ["Hf", 0.0952, 0.3657, 0.7321], ["O", 0.0135, 0.9943, 0.6583], ["O", 0.0461, 0.5005, 0.6841], ["O", 0.4903, 0.5276, 0.6844], ["O", 0.7309, 0.9428, 0.9514], ["O", 0.376, 0.3633, 0.8608], ["Hf", 0.001, 0.5585, 0.8304], ["O", 0.6208, 0.4706, 0.8761], ["O", 0.2439, 0.057, 0.6951], ["O", 0.6957, 0.7889, 0.7315], ["O", 0.4338, 0.2956, 0.7406], ["Hf", 0.8515, 0.1653, 0.7377], ["O", 0.7361, 0.2265, 0.8882], ["O", 0.8816, 0.3673, 0.4612], ["O", 0.5825, 0.3381, 0.8094], ["O", 0.007, 0.1764, 0.5995], ["Hf", 0.6806, 0.274, 0.658], ["O", 0.5817, 0.029, 0.4842], ["O", 0.2746, 0.5739, 0.8206], ["Hf", 0.344, 0.2938, 0.5594], ["O", 0.3798, 0.7955, 0.6057], ["O", 0.5654, 0.954, 0.577], ["O", 0.504, 0.2689, 0.656], ["Hf", 0.4376, 0.6125, 0.6257], ["O", 0.6134, 0.6843, 0.8108], ["O", 0.9413, 0.9911, 0.8988], ["O", 0.3473, 0.1679, 0.8026], ["O", 0.2778, 0.2805, 0.4977], ["Hf", 0.8608, 0.5112, 0.7036], ["Hf", 0.4248, 0.688, 0.8198], ["Ca", 0.2268, 0.5654, 0.5192], ["O", 0.7625, 0.9208, 0.6467], ["O", 0.5094, 0.2929, 0.9431], ["Ca", 0.65, 0.8923, 0.7949], ["O", 0.757, 0.1176, 0.7942], ["O", 0.1496, 0.6542, 0.5869], ["O", 0.1753, 0.9718, 0.7804], ["Hf", 0.0899, 0.9599, 0.7228], ["O", 0.4501, 0.4638, 0.4784], ["O", 0.5296, 0.3275, 0.5522], ["Hf", 0.0828, 0.0991, 0.9117], ["O", 0.0439, 0.5056, 0.4925], ["O", 0.41, 0.7644, 0.7579], ["O", 0.2196, 0.0827, 0.8675], ["O", 0.95, 0.7709, 0.9546], ["O", 0.6239, 0.6788, 0.6159], ["O", 0.9038, 0.3467, 0.7321], ["O", 0.8658, 0.382, 0.9846], ["Hf", 0.3888, 0.9247, 0.7097], ["Hf", 0.5541, 0.6537, 0.7298], ["O", 0.7547, 0.7849, 0.4868], ["O", 0.6245, 0.1249, 0.9864], ["Hf", 0.5726, 0.4889, 0.5279], ["Hf", 0.8233, 0.1056, 0.8556], ["Hf", 0.3738, 0.3697, 0.6818], ["O", 0.0115, 0.7866, 0.7221], ["O", 0.9889, 0.9421, 0.4875], ["Hf", 0.1485, 0.1285, 0.6405], ["O", 0.6715, 0.2228, 0.7239], ["O", 0.3014, 0.1751, 0.608], ["Hf", 0.8654, 0.8676, 0.525], ["O", 0.7033, 0.7296, 0.8982], ["O", 0.76, 0.4402, 0.6555], ["O", 0.2049, 0.964, 0.6035], ["O", 0.1817, 0.3024, 0.6724], ["O", 0.0258, 0.2332, 0.9489], ["O", 0.1807, 0.0194, 0.9567], ["O", 0.4667, 0.8658, 0.845], ["Hf", 0.6704, 0.5031, 0.8091], ["O", 0.1024, 0.4839, 0.8757], ["O", 0.1226, 0.6289, 0.9844], ["O", 0.3908, 0.8834, 0.4595], ["Hf", 0.2067, 0.7872, 0.6258], ["Hf", 0.1398, 0.4946, 0.6219], ["Hf", 0.8641, 0.0731, 0.6158], ["Hf", 0.622, 0.125, 0.5382], ["Hf", 0.8131, 0.6026, 0.6014], ["O", 0.8472, 0.6679, 0.6667], ["Hf", 0.5913, 0.6046, 0.9195], ["O", 0.3481, 0.4377, 0.6192], ["O", 0.7328, 0.9385, 0.8635], ["O", 0.3589, 0.8808, 0.9885], ["Hf", 0.5942, 0.9009, 0.9102], ["O", 0.4655, 0.9905, 0.6535], ["O", 0.9568, 0.7249, 0.8542], ["Ca", 0.9689, 0.3665, 0.5421], ["O", 0.1258, 0.1263, 0.4613], ["O", 0.7173, 0.2367, 0.4966], ["O", 0.5488, 0.1294, 0.8405], ["O", 0.8918, 0.9836, 0.7356], ["Hf", 0.3511, 0.3891, 0.791], ["O", 0.6224, 0.6064, 0.4598], ["O", 0.2614, 0.6234, 0.6568], ["O", 0.1745, 0.3893, 0.5682], ["Hf", 0.3949, 0.036, 0.8518], ["O", 0.9618, 0.4941, 0.6005], ["O", 0.0006, 0.1598, 0.8448], ["Hf", 0.3858, 0.0066, 0.593]]}, "definitions": "The barrier for holes is the channel's valence edge less the insulator's, and that for electrons is the insulator's conduction edge less the channel's. By our own rule, the glass's valence edge passes over one filled level for every 20 anions, which in oxides usually puts it 0.2 to 0.7 eV under the highest, and with nitrogen can put it further. Its conduction edge passes over up to as many empty levels that are spread over fewer than ten atoms.", "run_times": ["r²SCAN and HSE06 on the channel's crystal in our DFT code (8 atoms): 26 s on 16 vCPUs (Intel Xeon).", "melt, quench and vibrations of the glass with PET-MAD, 6 runs (99 atoms): 1,165 to 2,119 s each on 4 vCPUs (AMD EPYC, Intel Xeon).", "r²SCAN relaxation of the glass in our DFT code, 6 runs (99 atoms): 106 to 568 s each on 16 vCPUs (AMD EPYC, Intel Xeon).", "levels of the glass in our DFT code, once with HSE06 and twice with dielectric-dependent PBE0, 6 runs (99 atoms): 459 to 1,024 s each on 16 vCPUs (AMD EPYC, Intel Xeon).", "melt and quench of the insulator on the channel with PET-MAD, 10 runs (217 atoms): 577 to 1,484 s each on 16 vCPUs (AMD EPYC, Intel Xeon).", "r²SCAN relaxation of the stack in our DFT code, 10 runs (217 atoms): 171 to 624 s each on 16 vCPUs (AMD EPYC, Intel Xeon)."]}